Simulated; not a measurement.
{"formula": "C17H12Cl5N4Re", "space_group": "P-1", "property": "Bader charges", "method": {"name": "r²SCAN+rVV10, with Bader's analysis of the density", "program": "our DFT code", "known_error": "In our tests on over 100 crystals, our DFT code's and VASP's mean charges of an element differed by 0.01 e in the median, and by about 0.3 e at most, in perchlorates, where our DFT code's match a calculation with all the electrons."}, "notes": ["Sites are numbered by element in the order of the structure's list, and are given only where an element's atoms differ by 0.05 e or more.", "A Bader charge is not an oxidation state: in a salt it's usually smaller, and in an alloy it also counts how the atoms share the space.", "Our own script averages the atoms' charges, and gives any maximum of the density on a bond between two like atoms of a non-metal or metalloid to those atoms.", "The values leave out spin–orbit coupling."], "caution": "The crystal's structure or ground state is in some doubt; see the notes after the results.", "structure": {"cell": {"a": 9.565, "b": 10.708, "c": 11.148, "alpha": 64.75, "beta": 71.3, "gamma": 86.86}, "sites": [["Re", "2i", 0.2245, 0.3489, 0.2588], ["C", "2i", 0.0132, 0.8803, 0.6885], ["C", "2i", 0.0326, 0.731, 0.1636], ["C", "2i", 0.0591, 0.65, 0.7966], ["C", "2i", 0.069, 0.8699, 0.1221], ["C", "2i", 0.1455, 0.9256, 0.6884], ["C", "2i", 0.1435, 0.6475, 0.1362], ["C", "2i", 0.1919, 0.6895, 0.804], ["C", "2i", 0.2163, 0.9248, 0.0508], ["C", "2i", 0.236, 0.8287, 0.7479], ["C", "2i", 0.2725, 0.6068, 0.3924], ["C", "2i", 0.2902, 0.7037, 0.063], ["C", "2i", 0.3178, 0.6995, 0.4318], ["C", "2i", 0.3272, 0.8431, 0.0195], ["C", "2i", 0.3785, 0.5377, 0.3286], ["C", "2i", 0.4262, 0.3481, 0.6514], ["C", "2i", 0.4682, 0.7216, 0.4089], ["C", "2i", 0.4704, 0.4401, 0.6919], ["N", "2i", 0.0183, 0.5142, 0.8404], ["N", "2i", 0.0311, 0.2556, 0.2573], ["N", "2i", 0.1034, 0.504, 0.1811], ["N", "2i", 0.3344, 0.4518, 0.2843], ["H", "2i", -0.0156, 0.9352, 0.1456], ["H", "2i", 0.0611, 0.0479, 0.3548], ["H", "2i", 0.0809, 0.3143, 0.7809], ["H", "2i", 0.1763, 0.036, 0.6411], ["H", "2i", 0.1563, 0.5883, 0.4087], ["H", "2i", 0.2557, 0.609, 0.8535], ["H", "2i", 0.2373, 0.755, 0.4785], ["H", "2i", 0.3402, 0.8623, 0.749], ["H", "2i", 0.3109, 0.3302, 0.6643], ["H", "2i", 0.3758, 0.6406, 0.0363], ["H", "2i", 0.3904, 0.4951, 0.7391], ["H", "2i", 0.4412, 0.8872, 0.9614], ["Cl", "2i", 0.0755, 0.2702, 0.5019], ["Cl", "2i", 0.2614, 0.0978, 0.0021], ["Cl", "2i", 0.3227, 0.1331, 0.3197], ["Cl", "2i", 0.3456, 0.3841, 0.0253], ["Cl", "2i", 0.4735, 0.1661, 0.5392]], "relaxed_in": "r²SCAN+rVV10", "starting_structure": "a measured one from the Crystallography Open Database"}, "values": {"mean_charges_e": {"Re": 2.13, "C": 0.15, "N": -0.93, "H": 0.1, "Cl": -0.42}, "charges_of_unlike_sites_e": {"C1": 0.49, "C2": 0.02, "C3": 0.99, "C4": 0.02, "C5": 0.0, "C6": 0.31, "C7": 0.0, "C8": 0.04, "C9": -0.01, "C10": 0.0, "C11": -0.01, "C12": 0.03, "C13": 0.02, "C14": 0.48, "C15": 0.04, "C16": 0.05, "C17": 0.0, "N1": -0.61, "N2": -1.34, "N3": -0.67, "N4": -1.09, "Cl1": -0.58, "Cl2": -0.23, "Cl3": -0.55, "Cl4": -0.55, "Cl5": -0.21}, "mean_basin_volumes_Å3": {"Re": 12.1, "C": 10.5, "N": 12.7, "H": 6.3, "Cl": 30.7}}, "ground_state": {"method": "r²SCAN+rVV10", "program": "our DFT code", "energy_above_hull_meV_per_atom": 301, "magnetic_order": "none"}, "notes_on_the_results": {"notes": ["The basins leave out 3% of the cell, where the density is under 0.001 electrons per bohr³.", "The remaining notes are on the crystal's structure and ground state.", "Its volume ends 5% smaller than in the measured structure from which it began. The calculation leaves out thermal and zero-point expansion.", "In our tests on crystals of molecules, so narrow a gap in r²SCAN+rVV10 was typically 25 to 40% narrower than HSE06's."]}, "run_times": {"this_property": ["Our DFT code, r²SCAN+rVV10 single point with Bader charges (78 atoms, 48 k-points): 90 s on 16 vCPUs (Intel Xeon)."]}}